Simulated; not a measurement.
{"formula": "Y3Au2In4", "space_group": "C2/m", "property": "Mössbauer parameters", "of": {"nucleus": "197Au"}, "method": {"name": "r²SCAN", "program": "dft", "known_error": "Those of linear gold(I) were 11 to 38% too small, and those of square-planar gold(III) up to 1.9 mm/s off, most of all where the measured one is near zero."}, "notes": ["Spin–orbit coupling is left out, which can move the gradients at and beside Au and In. In our tests it moved some heavy elements' by next to nothing, and Bi's in Bi₂Se₃ by over half.", "The line was fitted to shifts from −1.47 to +2.45 mm/s, so one outside that range may be further off."], "structure": {"cell": {"a": 11.169, "b": 4.72, "c": 9.04, "beta": 114.67}, "sites": [["Y", "2a", 0, 0, 0], ["Y", "4i", 0.3217, 0, 0.3552], ["Au", "4i", 0.3953, 0, 0.7259], ["In", "4i", 0.0248, 0, 0.3586], ["In", "4i", 0.2609, 0, 0.9186]], "relaxed_in": "r²SCAN", "starting_structure": "a calculated one from the Alexandria database"}, "values": {"sites": {"Au": {"isomer_shift_mm_per_s": null, "quadrupole_splitting_mm_per_s": 3.2, "Vzz_1e21_V_per_m2": 29.8, "asymmetry": 0.29, "Vzz_axis": "at 88° to its shortest bond (to In)"}}}, "ground_state": {"method": "r²SCAN", "program": "dft", "energy_above_hull_meV_per_atom": 54, "magnetic_order": "none"}, "notes_on_the_results": {"notes": ["The parameters are for atoms at rest. Velocities are for the γ ray of 77.3 keV. The splitting has the sign of eQVzz, for the ground level's tabulated quadrupole moment Q of +547 mb (Stone, IAEA, INDC(NDS)-0833, 2021).", "At Au the isomer shift comes out as +3.78 mm/s.", "By Löwdin's projections in the DFT code, Au's d orbitals hold 9.60 electrons, and dxy + dx²−y² − (dxz + dyz)/2 − dz² is −0.06, with z along the axis of Vzz. These counts move charge from anions to cations, so they compare only between sites with like neighbours, and to about 0.03 electron. A positive imbalance makes Vzz more positive, but uneven p orbitals, which aren't counted, often outweigh it.", "The isomer shift is against a source in Pt, from the density at the nucleus by a straight line that is fitted to the measured shifts of 12 sites. It misses those by nearly a fifth of their range, so the shift isn't given as a value."]}, "run_times": {"this_property": ["r²SCAN single point with electric field gradients (9 atoms, 1,920 k-points): 81 s on 16 vCPUs (Intel Xeon).", "r²SCAN single point with electric field gradients on a coarser k-mesh as a check (9 atoms, 980 k-points): 96 s on 4 vCPUs (Intel Xeon).", "r²SCAN single point (9 atoms, 432 k-points): 15 s on 16 vCPUs (AMD EPYC).", "Together these used 32 vCPU-minutes."]}}